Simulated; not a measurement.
{"molecule": "AsH(NHMe)2", "what": "The cross section and rate for the ionisation of bis(methylamino)arsine by electrons, with its polarisability, in the gas", "formula": "C2H9AsN2", "ligands": {"NHMe": "methylamido"}, "about": "Each species is calculated as one molecule in vacuum, in its lowest form found. Molecules are chosen to fill series, and some have never been made.", "series": ["The ions of MH(NHMe)2, in the gas", "The ions of AsHX2, in the gas", "The ions of AsH₃₋ₙ(NHMe)ₙ, in the gas"], "method": {"structure": "The lowest form found of the neutral, a singlet, from starts that the learned potential OrbMol-v2 proposed. It was relaxed in ωB97X-D3(BJ), in PySCF.", "cross_section": "The binary-encounter-Bethe (BEB) model of Kim and Rudd (Phys. Rev. A 50, 3954), a formula with no fitted constant, on the binding and kinetic energies of Hartree–Fock orbitals from PySCF 2.15.1. Those are in def2-TZVP. The level with the largest share (80%) of the orbital that ωB97X-D3(BJ)'s ion lacks is moved to ωB97M-V's vertical ionisation energy, as is any that lies above that, and the others keep Hartree–Fock's energies, which are often too deep. The rates depend strongly on those levels, so they're rougher than the peak. It's the total over all the ions that a collision gives, but leaves out excitation followed by autoionisation. Orbitals of like energies are listed together. Atoms beyond Ne have that basis uncontracted, and SBKJC core potentials, after Huo and Kim (Chem. Phys. Lett. 319, 576). Ionisation from those cores is left out.", "on_G₀W₀'s_levels": "The same sum, on ωB97X-D3(BJ)'s orbitals in that basis, with their binding energies from PySCF's G₀W₀ (density-fitted, by analytic continuation), and with no level moved. Each estimates a band of the photoelectron spectrum, without spin–orbit coupling, though beyond about 20 eV a real band often breaks up into satellites. Levels that DFT puts deeper than 40 eV only keep DFT's energies, and are marked so. A level's make-up is Löwdin's, in the free atoms' orbitals.", "dipole_and_polarisability": "ωB97M-V without its VV10 term, in PySCF, with all electrons in x2c-TZVPPall and diffuse functions. The polarisability is the electronic part alone, from the dipole in small static fields."}, "checks_against_measurements": ["On 13 measured peak cross sections of main-group molecules (etchants, CO2 and halides of Si, Ga, Ge and Sn), BEB on Hartree–Fock's levels is off by a mean of 1.54 Å² (20.6%), and it misses the limits that were set beforehand (20% in values, 50% in their differences, and 85% of those with the right sign). Its mean signed error is -9.8%, and its largest is 3.71 Å². Its differences between related molecules are 38% off, and 10 of the 11 that are clearly not zero have the right sign. On those 13, BEB on G₀W₀'s levels is off by 22.7%, and misses the limits too. On 7 more (alcohols, oxides of nitrogen and C2H2), which are too few to judge, the two are off by 12.5% and 20.6%, or 16.1% and 19.5% with a rough value for SiMe4.", "The rates, and the cross sections away from the peak, aren't checked.", "On 240 measured photoelectron bands up to 20 eV, of 50 small closed-shell molecules with no metal (matched in order), G₀W₀ is off by a mean of 0.24 eV (1.6%) and at most 1.0 eV, which passes the limit of 3% that was set beforehand. On 58 measured first bands of closed shells, many with heavy atoms, G₀W₀ is off by a mean of 0.15 eV (1.3%) and at most 0.5 eV, which passes the limit of 3% that was set beforehand. Radicals' aren't checked.", "On 16 measured polarisabilities (of hydrides, halides, three metallocenes and OsO4), ωB97M-V is off by a mean of 0.31 Å³ (3.6%), which passes the limit of 6% that was set beforehand, as do its trends. It had no case like this one, so this counts as unchecked."], "vertical_ionisation_energy_eV": {"ωB97M-V": 8.59, "PBE0-D3(BJ)": 8.27, "r²SCAN-D4": 8.06, "B2GP-PLYP-D3(BJ)": 8.47, "CCSD(T)": 8.59}, "Hartree–Fock_orbitals_[binding_eV,kinetic_eV,electrons]": [[9.7, 35.1, 2, "moved to the ionisation energy"], [10.1, 29.2, 2], [11.0, 40.7, 2], [13.0, 26.5, 2], [13.6, 32.5, 2], [14.8, 30.5, 2], [15.7, 31.6, 4], [16.3, 25.8, 2], [17.0, 33.3, 2], [17.9, 30.2, 2], [21.2, 24.9, 2], [24.3, 37.5, 2], [24.8, 33.0, 2], [31.4, 48.0, 2], [32.2, 43.5, 2], [306.2, 436.0, 4], [422.9, 601.9, 4]], "BEB_cross_section_Å²": {"10 eV": 0.257, "12 eV": 0.98, "15 eV": 2.35, "20 eV": 5.35, "30 eV": 9.87, "50 eV": 13.6, "70 eV": 14.4, "100 eV": 13.9, "200 eV": 11.0, "500 eV": 6.38, "1000 eV": 3.85}, "its_peak": {"eV": 73, "Å²": 14.4}, "BEB_rate_coefficient_for_Maxwellian_electrons_m³_per_s": {"kT = 2 eV": {"value": 4.9e-16, "with_the_methods'_highest_and_lowest_ionisation_energies": [4.9e-16, 6.2e-16]}, "kT = 3 eV": {"value": 3.5e-15, "with_the_methods'_highest_and_lowest_ionisation_energies": [3.4e-15, 3.9e-15]}, "kT = 5 eV": {"value": 2e-14, "with_the_methods'_highest_and_lowest_ionisation_energies": [2e-14, 2.2e-14]}, "kT = 10 eV": {"value": 1e-13, "with_the_methods'_highest_and_lowest_ionisation_energies": [1e-13, 1.1e-13]}}, "on_G₀W₀'s_levels": {"G₀W₀_levels_[binding_eV,kinetic_eV,electrons,make-up]": [[8.8, 43.6, 2, "82% N 2p"], [9.7, 25.2, 2, "53% As 4p"], [9.9, 39.9, 2, "67% N 2p"], [12.3, 27.0, 2, "38% H 1s, 25% As 4p"], [12.9, 33.0, 2, "33% H 1s, 30% C 2p"], [14.0, 31.2, 2, "45% C 2p, 33% H 1s"], [14.6, 29.3, 2, "52% C 2p, 28% H 1s"], [14.8, 34.8, 2, "38% N 2p, 35% C 2p"], [15.2, 25.5, 2, "44% C 2p, 28% H 1s"], [15.8, 34.5, 2, "36% N 2p, 34% C 2p"], [16.5, 30.6, 2, "41% N 2p, 26% C 2p"], [19.3, 27.7, 2, "28% As 4s, 27% N 2p"], [21.7, 38.6, 2, "34% H 1s, 31% C 2s"], [22.1, 31.9, 2, "31% C 2s, 27% H 1s"], [26.9, 48.9, 2, "50% N 2s"], [27.6, 43.3, 2, "48% N 2s"], [280.1, 435.6, 4, "99% C 1s", "DFT's"], [391.7, 601.4, 4, "100% N 1s", "DFT's"]], "BEB_cross_section_Å²": {"10 eV": 0.24, "12 eV": 1.12, "15 eV": 2.77, "20 eV": 6.28, "30 eV": 11.3, "50 eV": 15.2, "70 eV": 15.9, "100 eV": 15.3, "200 eV": 11.9, "500 eV": 6.91, "1000 eV": 4.16}, "its_peak": {"eV": 70, "Å²": 15.9}, "BEB_rate_coefficient_for_Maxwellian_electrons_m³_per_s": {"kT = 2 eV": 5.6e-16, "kT = 3 eV": 4e-15, "kT = 5 eV": 2.4e-14, "kT = 10 eV": 1.2e-13}, "agreement": "Its first level, at 8.76 eV, is 2% above ωB97M-V's vertical ionisation energy. Its peak is 10% above that on Hartree–Fock's levels, and its rate at kT = 3 eV is 16% above theirs."}, "in_ωB97M-V": {"dipole_moment_D": 1.8, "mean_polarisability_Å³": 11.3}, "atoms_in_ωB97X-D3(BJ)_Å": "As 0.000 0.000 0.000; H -0.542 -1.285 0.613; C -0.692 0.901 2.626; N -0.879 1.091 1.197; H -1.369 1.560 3.194; H 0.341 1.093 2.978; H -0.946 -0.139 2.889; H -0.831 2.063 0.921; C 2.634 0.817 0.512; N 1.688 -0.275 0.693; H 2.613 1.144 -0.540; H 3.660 0.480 0.731; H 2.426 1.706 1.140; H 1.698 -0.638 1.637", "run_times": ["ωB97X-D3(BJ) relaxations of a neutral species, with its vibrations, and its single points in four functionals and with spin–orbit coupling, and its ions at that structure, its Hartree–Fock orbitals and its dipole in small fields, in PySCF (14 atoms): 567 s on 4 vCPUs (Intel Xeon).", "ωB97X-D3(BJ) single points of a neutral and its cation, with the neutral's Hartree–Fock orbitals and G0W0 levels, in PySCF (14 atoms): 81 s on 4 vCPUs (Intel Xeon)."]}